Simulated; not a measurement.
{"formula": "Ge3Sb2O9", "space_group": "P6_3/m", "property": "electronic permittivity and Born charges", "method": {"name": "HSE06 perturbation theory, with the ions held, on the structure from r²SCAN+rVV10", "program": "dft", "known_error": "In our tests of HSE06 on 19 crystals without moments, the electronic permittivity was typically 2% from the measured one, and at worst 35% too low."}, "notes": ["Those differ slightly, which adds to the error of any difference between the runs, and can by itself fail a check.", "The indices and the reflectance, at normal incidence, hold well below the gap and above the vibrations, and the polarisability is by Clausius and Mossotti's relation. A single permittivity is a mean over directions, and the single index and the reflectance follow from the mean electronic permittivity. The principal indices are listed lowest first, and the birefringence is their spread.", "Tensors have x along a and y in the plane of a and b, and a Born tensor is that of the atom at its site's listed position, with a row for each direction of the field. An element's sites are numbered in the structure's order.", "The structure's stability wasn't tested in HSE06.", "The values leave out spin–orbit coupling.", "The remaining notes are on the crystal's structure and ground state.", "The gap in r²SCAN+rVV10 is typically 20 to 30% too narrow, by our tests."], "caution": "Some of these results are doubtful; see the notes after them.", "values": {"electronic_permittivity": 3.41, "refractive_index": 1.85, "principal_refractive_indices": [1.804, 1.866, 1.866], "birefringence": 0.061, "reflectance_below_the_gap": 0.088, "electronic_polarisability_Å3_per_formula_unit": 21.9, "electronic_permittivity_tensor": [[3.48, 0, 0], [0, 3.48, 0], [0, 0, 3.26]], "born_charges_e": [{"site": "Ge", "mean": 3.55, "tensor": [[3.29, -0.1, 0], [-0.55, 3.93, 0], [0, 0, 3.42]]}, {"site": "Sb", "mean": 3.74, "tensor": [[3.96, -0.16, 0], [0.16, 3.96, 0], [0, 0, 3.3]]}, {"site": "O1", "mean": -1.94, "tensor": [[-2.32, 0.78, 0], [0.91, -2.32, 0], [0, 0, -1.19]]}, {"site": "O2", "mean": -2.05, "tensor": [[-1.69, -0.43, 0.17], [-0.39, -2.24, 1.25], [-0.13, 0.83, -2.21]]}]}, "structure": {"cell": {"a": 7.061, "c": 9.54}, "sites": [["Ge", "6h", 0.0815, 0.29, 0.25], ["Sb", "4f", "1/3", "2/3", 0.5184], ["O", "6h", 0.2649, 0.1917, 0.25], ["O", "12i", 0.0976, 0.433, 0.0985]], "relaxed_in": "r²SCAN+rVV10", "starting_structure": "a measured one from the Crystallography Open Database"}, "ground_state": {"method": "r²SCAN+rVV10", "program": "dft", "energy_above_hull_meV_per_atom": 54, "magnetic_order": "none"}, "notes_on_the_results": {"notes": ["The field's k-mesh was a little too coarse. So HSE06's response is corrected by two thirds of the change that r²SCAN shows from that mesh to a converged one, since HSE06's electronic permittivity changed by about that share in our tests. Uncorrected, the mean electronic permittivity is 3.38."]}, "run_times": {"this_property": ["HSE06 single point (28 atoms, 2×2×2 k-mesh): 18 s on 16 vCPUs (AMD EPYC).", "HSE06 DFPT permittivity and Born charges with their ground state (28 atoms, 2×2×2 k-mesh): 11 min on 16 vCPUs (AMD EPYC).", "r²SCAN DFPT permittivity and Born charges with their ground state (28 atoms, 2×2×2 k-mesh): 87 s on 16 vCPUs (AMD EPYC).", "r²SCAN DFPT permittivity and Born charges with their ground state (28 atoms, 48 k-points, further k-points of its own for the field's response): 24 s on 16 vCPUs (AMD EPYC).", "Together these used 3.5 vCPU-hours."]}}